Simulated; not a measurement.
{"formula": "Ir2S3", "space_group": "Pbcn", "property": "quasiparticle band gap", "method": {"name": "G₀W₀ from r²SCAN with the DFT code's correction for the incomplete basis, without phonons or spin–orbit coupling, but for the values that name the coupling", "program": "The DFT code, with the basis correction from", "known_error": "In our tests on 13 compounds of Ru, Pd, Os, Ir or Pt, G₀W₀ from r²SCAN with the basis correction and the self-energy's diagonal alone missed 8 measured band gaps by 0.1 eV on average (by 13% in the median) and by 0.3 at worst, and was too wide in 5 and too narrow in 3. It lay from 0.12 eV below to 0.54 eV above the 5 measured optical gaps, which excitons can lower, and differed from them by 10% in the median. Spin–orbit coupling was included in those tests."}, "notes": ["For the gap with spin–orbit coupling, each band edge is moved as the coupling moves it in r²SCAN.", "Coordinates of k are in the reciprocal axes of the conventional cell."], "values": {"band_gap_eV": 1.43, "gap_type": "indirect, but nearly direct", "valence_top_at": "Γ", "conduction_bottom_at": "near k = (0, 0.33, 0)", "least_direct_gap_eV": 1.47, "least_direct_gap_at": "Γ", "numerical_error_eV": 0.25, "quasiparticle_weight_at_valence_top": 0.77, "quasiparticle_weight_at_conduction_bottom": 0.77, "gap_between_the_same_states_in_r²SCAN_eV": 1.09, "gap_between_the_same_states_with_bare_exchange_eV": 7.5, "band_gap_with_spin_orbit_eV": 1.4, "conduction_bottom_with_spin_orbit_at": "near k = (0.5, 0.5, 0.35)", "least_direct_gap_with_spin_orbit_eV": 1.42}, "structure": {"cell": {"a": 8.502, "b": 6.027, "c": 6.167}, "sites": [["Ir", "8d", 0.1078, 0.2493, 0.0297], ["S", "4c", 0, 0.5452, 0.25], ["S", "8d", 0.1502, 0.1093, 0.391]], "relaxed_in": "r²SCAN", "starting_structure": "a calculated one from the Materials Project"}, "ground_state": {"method": "r²SCAN", "program": "dft", "energy_above_hull_meV_per_atom": 0, "band_gap_eV": 1.08, "band_gap_with_spin_orbit_eV": 1.04, "magnetic_order": "none"}, "notes_on_the_results": {"notes": ["Other k-points, in another valley or along a flat band, lie so near an edge in energy that whether the gap is direct is too close to tell. Taken at face value, the conduction band is 0.04 eV higher at Γ than at a point near k = (0, 0.33, 0).", "On 18 k-points, with the screening and the empty bands cut off at 100 eV, G₀W₀'s gap is an unconverged 1.57 eV between the final edge states. Extrapolating the mesh, from 8 and 18 points, changes that by 0.00 eV. The DFT code's own correction for the incomplete basis, taken from two further runs on that finer mesh, one without it and one with it and with the program's own choice of bands and screening cutoff, changes it by −0.13 eV. The numerical error is about ±0.25 eV, mostly from the basis. The basis's share of that error isn't measured for this crystal, but is taken as 40% of the correction, and at least 0.25 eV.", "The compact d levels of Ir converge very slowly with the basis in GW, so where they form a band edge, the gap rests on the DFT code's correction for that basis, and may be off by a few tenths of an eV. Its accuracy isn't established for Ir, where the error may be larger.", "As is usual, this G₀W₀ takes only the self-energy's diagonal, and linearises the quasiparticle equation. The weights Z are from the runs without the basis correction.", "The DFT code gives the quasiparticle levels and their correction for the basis, and our own scripts extrapolate them in k-points and interpolate them onto a denser mesh of k-points."]}, "run_times": {"this_property": ["G₀W₀@r²SCAN quasiparticle energies with their ground state (20 atoms, 8 k-points, 822 bands, 100 eV screening cutoff): 42 s on 4 vCPUs (AMD EPYC).", "G₀W₀@r²SCAN quasiparticle energies with their ground state (20 atoms, 18 k-points, 822 bands, 100 eV screening cutoff): 24 s on 16 vCPUs (AMD EPYC).", "r²SCAN single point with band energies, 2 runs (20 atoms, 36 k-points): 12 s (bands at 6 k-points) and 12 s (bands at 2 k-points) on 4 vCPUs (AMD EPYC).", "G₀W₀@r²SCAN quasiparticle energies without the basis correction, with their ground state (20 atoms, 18 k-points, 822 bands, 100 eV screening cutoff): 52 s on 4 vCPUs (Intel Xeon).", "G₀W₀@r²SCAN quasiparticle energies with the basis correction, with their ground state (20 atoms, 18 k-points, 533 bands, 100 eV screening cutoff): 56 s on 4 vCPUs (Intel Xeon).", "r²SCAN+SOC single point with band energies (20 atoms, 36 k-points, with a search for the band edges over many further k-points): 22 s on 16 vCPUs (AMD EPYC).", "Together these used 24 vCPU-minutes."]}}